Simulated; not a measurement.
{"formula": "Am2ReO5", "space_group": "I4/m", "property": "magnetic ground state among collinear orders", "method": {"name": "r²SCAN", "program": "dft", "known_error": "On compounds of Ce, Yb and the actinides in our tests, it told rightly whether a magnet has a net moment or is an antiferromagnet in 29 of 41, and gave moments to 30 of 43 that have no magnetic order."}, "notes": ["The moments are spins alone, and a site's is that within a sphere whose radius is about 0.4 of its atom's shortest bond.", "The values with spin–orbit coupling rest on a further run, with no atom moved and the spins started along c. All the others leave it out.", "Nearly all the compounds of Am from which the hull is built are copies of like elements' compounds, so a missing competing phase is likelier than usual.", "A partly filled 5f shell has several states in r²SCAN, and a calculation can end in one that is up to 0.1 eV per atom above the lowest, with another gap and another ranking of the magnetic orders. In our tests against measurement, r²SCAN bound trivalent americium too weakly, by about 0.8 eV for each Am atom, and tetravalent by 0.4. So it can make americium divalent where it really isn't.", "The moments on americium are the spins alone, without the orbital moment. In trivalent americium, the usual kind, the orbital moment cancels the spin, so americium may really have no moment.", "r²SCAN puts the filled 5f levels of americium too high and the empty ones too low, so the real gap may be much wider than r²SCAN's, as it was by 1.5 to 2 eV in our tests of three dioxides.", "The ground state's two gaps alone don't show whether spin–orbit coupling has inverted the bands.", "With spin–orbit coupling a gap in r²SCAN is usually too narrow, unless the bands are inverted, so it needn't be nearer the real one than the gap without."], "caution": "Some of these results are doubtful; see the notes after them.", "structure": {"cell": {"a": 8.751, "c": 5.822}, "sites": [["Am", "8h", 0.1029, 0.3158, 0], ["Re", "4e", 0, 0, 0.3086], ["O", "4d", 0, 0.5, 0.25], ["O", "16i", 0.0989, 0.8086, 0.2417]], "relaxed_in": "r²SCAN", "starting_structure": "a guess, made by putting other elements into another crystal's structure, with its cell estimated from like compounds, by learned potentials and a fit to DFT's volumes"}, "values": {"magnetic_order": "antiferromagnetic", "kind_of_order_is_decided_in_this_method": true, "net_moment_μB_per_formula_unit": 0.0, "site_moments_μB": {"Am": [5.39, -5.39]}, "with_spin_orbit": {"sizes_of_spin_moments_μB": {"Am": 5.19}}, "without_it_on_the_same_k_points": {"sizes_of_spin_moments_μB": {"Am": 5.39}}, "list_of_orders": [{"order": "the ground state's order (spins opposed in all of the Am–Am pairs at 3.69 Å, half at 3.91 Å and all at 4.06 Å)", "energy_meV_per_magnetic_atom": -9.1}, {"order": "spins opposed in none of the Am–Am pairs at 3.69 Å, none at 3.91 Å and all at 4.06 Å", "energy_meV_per_magnetic_atom": -7.3}, {"order": "spins opposed in all of the Am–Am pairs at 3.69 Å, half at 3.91 Å and none at 4.06 Å", "energy_meV_per_magnetic_atom": -6.1}, {"order": "spins opposed in none of the Am–Am pairs at 3.69 Å, all at 3.91 Å and all at 4.06 Å", "energy_meV_per_magnetic_atom": -5.8}, {"order": "parallel spins", "energy_meV_per_magnetic_atom": 0}]}, "ground_state": {"method": "r²SCAN", "program": "dft", "energy_above_hull_meV_per_atom": 0}, "notes_on_the_results": {"notes": ["By their coarse meshes of k-points, the list's energies can be several meV off.", "Spins are opposed in all of the Am–Am pairs at 3.69 Å and in half at 3.91 Å. The spins form alternating (110) layers, 1.0 to 2.6 Å apart.", "This is the lowest state found from ten collinear starts. The list's distances and energies, per Am, are from rougher runs with fewer k-points, on the structure relaxed from parallel spins. With the two compared states relaxed and with the full k-points, this state lies 9.3 meV per Am below parallel spins. The list leaves out further states, from −5.6 up."]}}